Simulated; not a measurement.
{"formula": "Gd6MnSi2S14", "space_group": "P3", "property": "relaxed structure and formation energy", "method": {"name": "r²SCAN", "program": "dft", "known_error": "On compounds other than oxides and halides in our tests, it missed measured formation enthalpies by 0.06 eV per atom and volumes by 1.6% on average. Its competing phases and elements may have used any of our builds. Put on one zero, their energies agreed within 0.13 meV per atom in nine of ten, but about one magnetic run in fifty ended in another state."}, "notes": ["A learned potential took the relaxation's first steps, and DFT finished it. No distortion of lower symmetry was looked for, except any that an order of spins or orbitals brings, so the crystal may be unstable against one.", "The hull is built from a list of measured and predicted phases of these elements, in the same method. Most of those were relaxed by a learned potential and then loosely by DFT, which in a few left the potential's cell as it was.", "In our tests the cohesive energies of 22 transition metals missed by 0.4 eV per atom on average, and a compound carries its elements' errors in proportion.", "A label such as Gd1 counts that element's sites, in the structure's order.", "Our list of phases has no other structure of this formula, so none was compared.", "Its gap is called direct or indirect in the zone of the magnetic cell, which is twice as large as the crystal's primitive cell and folds its bands.", "r²SCAN can choose the wrong magnetic order, or give one to a crystal that really has none."], "caution": "Some of these results are doubtful; see the notes after them.", "structure": {"cell": {"a": 9.972, "c": 5.673}, "sites": [["Gd", "3d", 0.1271, 0.3571, 0], ["Gd", "3d", 0.3579, 0.2312, 0.5055], ["Mn", "1a", 0, 0, 0.2742], ["Si", "1b", "1/3", "2/3", 0.4114], ["Si", "1c", "2/3", "1/3", 0.919], ["S", "1b", "1/3", "2/3", 0.7807], ["S", "1c", "2/3", "1/3", 0.2876], ["S", "3d", 0.0876, 0.2483, 0.5186], ["S", "3d", 0.1086, 0.5861, 0.2658], ["S", "3d", 0.2482, 0.1586, 0.0357], ["S", "3d", 0.522, 0.109, 0.7717]], "relaxed_in": "r²SCAN", "before_relaxation": {"source": "a guess, made by putting other elements into another crystal's structure, and relaxing or resizing it with learned potentials", "space_group": "P3", "cell": {"a": 9.967, "c": 5.705}, "sites": [["Gd", "3d", 0.1268, 0.3564, 0], ["Gd", "3d", 0.3578, 0.231, 0.5037], ["Mn", "1a", 0, 0, 0.2768], ["Si", "1b", "1/3", "2/3", 0.411], ["Si", "1c", "2/3", "1/3", 0.9179], ["S", "1b", "1/3", "2/3", 0.7784], ["S", "1c", "2/3", "1/3", 0.285], ["S", "3d", 0.0877, 0.2481, 0.518], ["S", "3d", 0.1089, 0.5861, 0.2648], ["S", "3d", 0.2475, 0.1579, 0.0364], ["S", "3d", 0.5223, 0.1091, 0.771]]}}, "values": {"formation_energy_eV_per_atom": -1.87, "energy_above_hull_meV_per_atom": 0, "cohesive_energy_eV_per_atom": 5.26, "band_gap_eV": 1.64, "gap_is_direct": false, "least_direct_gap_eV": 1.7, "density_g_per_cm3": 5.11, "volume_Å3_per_atom": 21.24, "magnetic_order": "antiferromagnetic", "kind_of_order_is_decided_in_this_method": true, "net_moment_μB_per_formula_unit": 0.0, "dimensions_of_bonding": 3, "is_polar": true, "nearest_neighbours_Å": {"Si–S": 2.09, "Mn–S": 2.56, "Gd–S": 2.77}, "neighbours": {"Gd1": "8 S at 2.77 to 3.09 Å", "Gd2": "8 S at 2.78 to 3.16 Å and 1 Mn at 3.40 Å", "Mn": "6 S (3 at 2.56 and 3 at 2.58 Å) and 6 Gd (3 at 3.40 and 3 at 3.49 Å) [MnS₆ octahedron, angles 85 to 95°]", "Si1 and Si2": "4 S at 2.09 to 2.13 Å [SiS₄ tetrahedron, angles 106 to 113°]", "S1, S2, S4 and S6": "1 Si at 2.09 to 2.13 Å and 3 Gd at 2.82 to 3.00 Å", "S3 and S5": "1 Mn at 2.56 to 2.58 Å and 4 Gd at 2.77 to 3.16 Å"}, "shortest_distances_of_other_pairs_Å": {"Gd–Si": 3.59}, "lowest_mixture_of_other_formulas": [{"formula": "Gd4Si3S12", "space_group": "P2_1/c", "share_of_atoms": 0.551, "formation_energy_eV_per_atom": -1.624, "structure_is_from": "the Materials Project"}, {"formula": "Gd2S3", "space_group": "Pnma", "share_of_atoms": 0.362, "formation_energy_eV_per_atom": -2.356, "structure_is_from": "the Materials Project"}, {"formula": "MnS", "space_group": "F-43m", "share_of_atoms": 0.087, "formation_energy_eV_per_atom": -1.12, "structure_is_from": "the Materials Project"}], "energy_above_that_mixture_meV_per_atom": -25}, "notes_on_the_results": {"notes": ["Through its 8 S, each Gd shares faces with 2 Gd and 1 Mn, edges with 4 Gd and 1 Si, and corners with 6 Gd, 1 Mn and 2 Si. Through its 6 S, Mn shares faces with 6 Gd, and corners with 6 Gd. Through its 4 S, each Si shares edges with 3 Gd, and corners with 6 Gd.", "The formation energy is relative to ferromagnetic hcp Gd, antiferromagnetic δ-Mn (lower in r²SCAN than its usual form), diamond Si and orthorhombic S₈.", "The MnS in the mixture lies 45 meV per atom below its usual form, which is in space group Fm-3m (COD 9008675).", "The relaxed crystal is itself among the listed phases, one built by analogy with a form of Y₆MnSi₂S₁₄.", "Without a U, the gap in r²SCAN of a compound with moments on an open d shell can be several times too narrow."]}, "run_times": {"relaxation_and_ground_state": ["The learned potential PET-OMat, first guess at the structure, which DFT may not use (23 atoms): 8 s on 4 vCPUs (Intel Xeon).", "r²SCAN single point, 5 runs (23 atoms, 24 k-points, spin-polarised): from 30 s (light settings) to 45 s on 4 vCPUs (Intel Xeon), summing to 2.9 min.", "r²SCAN single point, 29 runs (spin-polarised): from 14 s (23 atoms, 24 k-points, light settings) to 78 s (23 atoms, 128 k-points) on 16 vCPUs (Intel Xeon), summing to 12 min.", "r²SCAN relaxation (23 atoms, 24 k-points, spin-polarised, 7 steps): 40 s on 16 vCPUs (Intel Xeon).", "r²SCAN single point with band energies, 2 runs (46 atoms, 4×4×4 k-mesh, spin-polarised): 2.6 min (bands at 17 k-points) and 3.3 min (bands at 28 k-points) on 16 vCPUs (Intel Xeon).", "Together these used 5.2 vCPU-hours."]}}